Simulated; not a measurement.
{"formula": "Dy", "space_group": "P6_3/mmc", "property": "relaxed structure and ground state", "method": {"name": "vdW-DF2", "program": "VASP 6.6.1", "in_general": "The crystal is relaxed with density functional theory in VASP, a plane-wave PAW code, using vdW-DF2, a nonlocal van der Waals functional, with spin. DFT starts from a learned potential's guess (PET-MAD or PET-OMat) where that lies near the starting structure, and from the starting structure too where the guess goes far. A few collinear magnetic orders are tried wherever a moment survives, and the relaxation keeps the starting symmetry unless such an order lowers it. All this is at 0 K, for perfectly ordered crystals, without zero-point energy, spin–orbit coupling or a Hubbard U. VASP gives the energies, forces and stresses, and our own optimiser moves the atoms and the cell, with the stress corrected for the finite cutoff.", "caveats": ["Holding 4f in the core can leave false steps in formation energy against La and Lu, which keep it in the valence. We haven't measured them in vdW-DF2. A frozen 4f shell overstates the lanthanides' contraction. In our r²SCAN tests against measured cells, insulators' volumes were typically 2% too large with Pr or Nd and 1 to 2% too small with Dy to Tm, against 0.5% too large with Y, La or Lu.", "Our PAW files hold the 4f electrons of Dy in the core, as those of a trivalent ion, so its 4f moments and levels are left out unless a method treats that shell by name."]}, "notes": ["Dy is calculated as trivalent, with its 4f electrons held in the core, so their moment and levels are left out.", "Holding 4f in the core can leave false steps in formation energy against La and Lu, which keep it in the valence. We haven't measured them in vdW-DF2. A frozen 4f shell overstates the lanthanides' contraction. In our r²SCAN tests against measured cells, insulators' volumes were typically 2% too large with Pr or Nd and 1 to 2% too small with Dy to Tm, against 0.5% too large with Y, La or Lu."], "structure": {"cell": {"a": 3.661, "c": 5.714}, "sites": [["Dy", "2c", "1/3", "2/3", 0.25]], "relaxed_in": "vdW-DF2", "starting_structure": "a measured one from the Crystallography Open Database", "before_relaxation": {"space_group": "P6_3/mmc", "cell": {"a": 3.59, "c": 5.647}, "sites": [["Dy", "2c", "1/3", "2/3", 0.25]]}}, "values": {"volume_Å3_per_atom": 33.17, "density_g_per_cm3": 8.14, "formation_energy_eV_per_atom": 0.0, "band_gap_eV": 0.0, "magnetic_order_without_4f_moments": "none"}, "measured": ["Measured at an unlisted temperature: a = 3.590 Å and c = 5.647 Å (Spedding et al., Acta Crystallographica, 1956; COD 9010993). The relaxed volume is 5.2% larger."], "notes_on_the_results": {"notes": ["Relaxed Dy: space group P6_3/mmc, 2 atoms in the primitive cell, 33.17 Å³ per atom, 8.14 g/cm³", "Neighbours: Dy has 12 Dy (6 at 3.55 and 6 at 3.66 Å) [anticuboctahedron].", "Formation energy: 0.000 eV per atom, from hcp Dy (space group P6_3/mmc).", "Magnetism: no moments. No lower state came from starting with parallel or opposed spins. Dy's 4f moment is left out, since its 4f electrons are held in the core.", "Band gap (vdW-DF2): none, so it is a metal. The density of states at the Fermi level, averaged over about 0.1 eV, is 2.08 per eV per atom."]}, "run_times": {"this_calculation": ["VASP, vdW-DF2 single point, 7 runs (light settings): from 11 s (2 atoms, 847 k-points) to 85 s (4 atoms, 378 k-points, spin-polarised) on 16 vCPUs, summing to 4.4 min.", "The learned potential PET-OMat, finite-difference Hessian to precondition DFT's relaxation, 2 runs (2 atoms): 11 to 12 s each on 4 vCPUs (AMD EPYC).", "VASP, vdW-DF2 relaxation, 2 runs (2 atoms, 4 steps): 42 s (847 k-points) and 94 s (2,250 k-points) on 16 vCPUs (AMD EPYC).", "VASP, vdW-DF2 single point with band energies (2 atoms, 847 k-points, bands at 138 k-points): 28 s on 16 vCPUs (AMD EPYC).", "Together these used 1.9 vCPU-hours."]}}